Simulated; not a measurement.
{"material": "amorphous SiO₂/largely crystalline HfO₂ with an oxide layer of 50% Be and 50% La, at 3.6×10¹⁴ cations/cm²", "family": "thinner and thicker dipole layers between amorphous silica and largely crystalline hafnia", "design": {"dopant": "La", "codopant": "Be", "share": 50, "cations": 4}, "added_cations_1e14_per_cm2": {"Be": 1.81, "La": 1.81}, "method": "Learned potentials made this structure. NEP89 quenched the two films, and PET-MAD relaxed them, and then, with every mass set to 25 u, melted the middle of the stack at 5000 K, held it at 3200 K for 4.5 ps, cooled it to 1400 K in 9 ps and then to 100 K, and relaxed it. r²SCAN at 500 eV (PAW, Γ point, dipole correction) then relaxed it for up to 12 steps, towards 0.12 eV/Å. Atoms tagged 0 stayed where the potentials put them, and those tagged 2 moved as one body. The undoped stacks' and crystalline oxides' values were calculated beforehand in the DFT code, with the same PAW files. A threshold shift is the vacuum step of a blank, which is the same stack with a layer of HfO₂, less this stack's. The blank's layer has as many cations as this one. What HSE06 adds to the blank is taken from a blank with eight. No cell was tested for whether bonds still join the silica to the hafnia.", "check_against_measurements": "At this dose the method failed its check. With La, Al and Y, mean shifts from the blank were 0.165 V off, where predicting no shift gives 0.166, though the three came out in the measured order. From the stack with no layer, which wasn't the check's zero, they were 0.05 V off. The measured values were interpolated or scaled from other doses, and the other elements and quantities are unchecked at this one. No measured shift was compared for Be. Measured with La alone, in other stacks: −55 mV for each 10¹⁴/cm² (Suarez-Segovia et al., IEEE Electron Device Letters), and −0.35 V from a cap of unknown dose (Sato et al., VLSI Symposium 2008).", "limits": "There is no silicon channel, gate metal or fixed charge, and the layer was put at the interface by hand. The potentials have no explicit long-range electrostatics. PET-MAD's energies favour large dipoles more than r²SCAN's do, so it probably exaggerates differences between layers. The slab's free faces can set its gap. The melt's height is fixed by an assumed volume for each oxide, which the added thickness mostly repeats.", "note": "This is one small glass. Its step scatters from glass to glass by 0.6 to 1.2 V, depending on the layer, so only the mean of many is a prediction. A state's shares are as the DFT code divides it among the atoms, and another division would give other shares.", "zero_of_the_shifts": "The blank only adds HfO₂ to HfO₂, which should shift nothing, yet its vacuum step lies 0.21 ± 0.05 V from that of the stack with no layer, for an unknown cause. So the zero of these shifts is unsure by about that much, and those from the blank were mostly more negative than the measured ones.", "threshold_shift_of_all_cells_V": {"mean": -0.301, "standard_error": 0.077, "cells": 127, "mean_from_the_stack_with_no_layer": -0.089}, "r2SCAN": {"vacuum_step_hafnia_less_silica_eV": -0.579, "slab_gap_eV": 3.977, "highest_filled_state_shares": {"Si": 0.0, "O": 0.95, "Hf": 0.05, "La": 0.0, "Be": 0.0}, "lowest_empty_state_shares": {"Si": 0.04, "O": 0.53, "Hf": 0.35, "La": 0.07, "Be": 0.01}, "threshold_shift_V": -0.432, "largest_force_left_eV_per_angstrom": 0.088, "dopants": {"Be": {"effective_coordination_number": 2.84, "oxygen_bond_angstrom": 1.548, "share_of_its_oxygens_on_Si": 0.83, "share_of_its_oxygens_on_Hf": 0.5}, "La": {"effective_coordination_number": 5.72, "oxygen_bond_angstrom": 2.452, "share_of_its_oxygens_on_Si": 0.18, "share_of_its_oxygens_on_Hf": 0.82}}, "Si_O_Si_bridges": 44, "oxygens_on_one_Si": 8, "O_O_bonds": 0}, "structure_from_the_learned_potentials": {"cell_angstrom": [10.5, 10.5, 27.0], "elements": "Si O Si Si Si O O O O Si O O Si O O O O O Si O O Si O O Si Si O Si O Si O O O O Si O O Si O Si O O O Si Si O Si Si Si O Si O O O Si O O O O O O O O Si O O O O O Si O O Hf O Hf O O O O O O Hf O O O Hf Hf O Hf O O Hf Hf Hf O O Hf O Hf O O Hf Hf Hf O Hf O O O Hf O O Hf Hf Hf O O O O O O Hf O O Hf O O O O O O O O O O Hf O O Hf Hf O O O O O La O O Be La O Be O", "tags": "000010011100010000011100110110011101101110000110110000111001101111001000221212122212212122222111211121122122221122122121122111222221111112111111111111111", "positions_angstrom": [[8.664, 9.329, 6.004], [10.185, 8.838, 5.943], [7.684, 6.596, 5.857], [7.259, 2.282, 8.283], [8.754, 8.732, 10.724], [2.057, 10.131, 5.925], [5.978, 1.662, 7.489], [1.624, 4.849, 14.631], [2.917, 5.474, 11.21], [2.813, 2.375, 8.856], [9.453, 3.037, 5.01], [3.985, 9.291, 7.4], [4.941, 5.082, 6.03], [0.097, 0.311, 9.308], [10.035, 4.465, 7.259], [1.264, 8.725, 7.988], [8.048, 9.364, 7.524], [1.68, 3.224, 8.056], [7.469, 8.053, 8.323], [3.508, 0.076, 12.067], [3.581, 7.339, 9.323], [0.48, 8.274, 12.324], [6.226, 5.941, 5.514], [8.746, 0.332, 5.393], [5.276, 4.429, 8.991], [4.004, 6.479, 10.645], [8.416, 2.32, 7.167], [9.362, 1.039, 10.137], [4.121, 3.289, 9.167], [5.539, 1.998, 5.943], [4.389, 0.881, 5.673], [1.104, 6.858, 12.902], [9.699, 8.367, 9.432], [7.941, 1.364, 9.423], [3.386, 0.126, 6.714], [2.339, 1.827, 10.302], [0.349, 4.769, 9.705], [2.026, 5.938, 5.877], [8.918, 10.316, 11.162], [4.608, 9.412, 11.512], [6.732, 3.689, 8.911], [6.88, 1.986, 5.02], [7.811, 8.13, 5.255], [4.512, 8.522, 8.701], [0.859, 4.606, 8.173], [9.849, 2.478, 10.755], [2.507, 1.411, 11.863], [1.22, 8.806, 6.367], [10.086, 4.086, 10.972], [5.274, 5.52, 10.208], [9.922, 4.499, 5.63], [8.8, 5.603, 5.234], [1.813, 5.718, 7.478], [5.887, 7.891, 8.182], [0.6, 5.421, 13.513], [8.804, 4.87, 11.462], [5.932, 9.776, 12.322], [4.932, 5.23, 7.633], [3.539, 5.602, 5.411], [1.178, 8.822, 10.883], [1.106, 1.196, 12.556], [0.9, 5.006, 5.114], [4.667, 9.602, 9.913], [0.567, 9.218, 9.368], [7.414, 8.217, 9.998], [9.379, 7.924, 11.991], [4.967, 3.49, 5.719], [1.839, 7.519, 5.624], [0.631, 9.27, 13.562], [8.409, 1.913, 5.596], [7.998, 6.759, 7.471], [3.024, 1.074, 7.958], [6.304, 5.178, 20.464], [7.416, 3.428, 20.174], [4.986, 0.04, 17.857], [10.137, 10.426, 19.976], [0.769, 4.311, 12.207], [7.747, 1.679, 21.988], [0.88, 8.649, 18.353], [4.938, 1.676, 21.94], [10.136, 3.421, 19.972], [3.64, 10.426, 21.563], [9.545, 5.482, 13.924], [2.168, 10.425, 20.171], [7.418, 10.431, 20.174], [5.643, 0.037, 14.185], [1.052, 1.676, 20.453], [3.341, 10.057, 16.802], [1.054, 8.676, 20.456], [2.496, 8.677, 21.986], [2.495, 1.678, 21.979], [8.892, 3.426, 21.561], [1.054, 5.174, 20.454], [7.869, 4.927, 15.458], [7.509, 0.767, 14.268], [6.138, 6.48, 15.914], [6.305, 8.68, 20.462], [4.244, 5.191, 14.045], [10.036, 7.034, 17.831], [0.759, 10.367, 16.124], [4.888, 10.429, 19.98], [5.396, 6.736, 14.085], [2.039, 5.466, 16.651], [8.891, 10.428, 21.563], [7.749, 5.177, 21.99], [2.161, 1.242, 16.902], [10.19, 1.677, 21.932], [4.938, 5.177, 21.939], [2.166, 6.926, 20.172], [6.302, 1.679, 20.463], [5.86, 5.18, 18.375], [3.54, 3.996, 16.555], [3.641, 6.925, 21.564], [3.638, 3.426, 21.563], [10.056, 10.203, 17.89], [10.135, 6.925, 19.972], [4.938, 8.676, 21.936], [3.786, 1.772, 17.973], [2.495, 5.176, 21.985], [6.049, 0.11, 16.19], [8.64, 3.116, 15.097], [8.894, 6.926, 21.564], [7.748, 8.682, 21.99], [0.873, 1.437, 18.32], [5.076, 3.376, 17.836], [6.293, 1.72, 18.213], [4.887, 6.926, 19.979], [10.19, 5.174, 21.929], [4.887, 3.426, 19.98], [2.167, 3.428, 20.168], [10.19, 8.671, 21.932], [5.836, 8.708, 18.293], [8.954, 1.003, 16.852], [0.779, 6.964, 16.141], [1.877, 2.226, 15.201], [5.249, 6.927, 17.688], [4.674, 1.778, 14.442], [7.416, 6.93, 20.179], [7.394, 1.755, 16.076], [3.47, 3.338, 14.502], [6.408, 3.599, 16.281], [8.799, 5.718, 16.922], [1.002, 5.341, 18.26], [8.879, 8.618, 17.659], [7.148, 5.868, 13.568], [2.173, 8.628, 15.353], [3.055, 2.924, 12.458], [4.695, 8.623, 14.48], [2.395, 4.224, 11.803], [10.191, 1.054, 14.268], [3.427, 6.878, 16.916], [8.45, 5.572, 12.759], [4.396, 7.702, 11.766]]}, "structure_after_r2SCAN": {"cell_angstrom": [10.5, 10.5, 27.0], "elements": "Si O Si Si Si O O O O Si O O Si O O O O O Si O O Si O O Si Si O Si O Si O O O O Si O O Si O Si O O O Si Si O Si Si Si O Si O O O Si O O O O O O O O Si O O O O O Si O O Hf O Hf O O O O O O Hf O O O Hf Hf O Hf O O Hf Hf Hf O O Hf O Hf O O Hf Hf Hf O Hf O O O Hf O O Hf Hf Hf O O O O O O Hf O O Hf O O O O O O O O O O Hf O O Hf Hf O O O O O La O O Be La O Be O", "tags": "000010011100010000011100110110011101101110000110110000111001101111001000221212122212212122222111211121122122221122122121122111222221111112111111111111111", "positions_angstrom": [[8.664, 9.329, 6.004], [10.185, 8.838, 5.943], [7.684, 6.596, 5.857], [7.259, 2.282, 8.283], [8.77, 8.72, 10.718], [2.057, 10.131, 5.925], [5.978, 1.662, 7.489], [1.789, 4.818, 14.492], [2.944, 5.453, 11.171], [2.826, 2.384, 8.841], [9.453, 3.037, 5.01], [3.985, 9.291, 7.4], [4.941, 5.082, 6.03], [0.087, 0.304, 9.268], [10.035, 4.465, 7.259], [1.264, 8.725, 7.988], [8.048, 9.364, 7.524], [1.68, 3.224, 8.056], [7.469, 8.053, 8.323], [3.587, 0.07, 12.039], [3.578, 7.337, 9.303], [0.53, 8.255, 12.283], [6.226, 5.941, 5.514], [8.746, 0.332, 5.393], [5.288, 4.433, 8.987], [4.018, 6.477, 10.622], [8.416, 2.32, 7.167], [9.369, 1.032, 10.116], [4.137, 3.29, 9.151], [5.539, 1.998, 5.943], [4.389, 0.881, 5.673], [1.186, 6.836, 12.797], [9.706, 8.356, 9.419], [7.936, 1.361, 9.42], [3.386, 0.126, 6.714], [2.363, 1.812, 10.268], [0.383, 4.784, 9.695], [2.026, 5.938, 5.877], [8.938, 10.304, 11.135], [4.67, 9.401, 11.481], [6.743, 3.695, 8.895], [6.88, 1.986, 5.02], [7.811, 8.13, 5.255], [4.512, 8.522, 8.701], [0.859, 4.606, 8.173], [9.882, 2.47, 10.701], [2.579, 1.396, 11.819], [1.22, 8.806, 6.367], [10.133, 4.067, 10.945], [5.297, 5.529, 10.19], [9.922, 4.499, 5.63], [8.8, 5.603, 5.234], [1.813, 5.718, 7.478], [5.887, 7.891, 8.182], [0.718, 5.403, 13.436], [8.861, 4.864, 11.417], [6.047, 9.745, 12.205], [4.932, 5.23, 7.633], [3.539, 5.602, 5.411], [1.202, 8.821, 10.846], [1.173, 1.183, 12.482], [0.9, 5.006, 5.114], [4.686, 9.612, 9.885], [0.566, 9.218, 9.356], [7.432, 8.196, 9.994], [9.418, 7.912, 11.975], [4.967, 3.49, 5.719], [1.839, 7.519, 5.624], [0.712, 9.239, 13.516], [8.409, 1.913, 5.596], [7.998, 6.759, 7.471], [3.024, 1.074, 7.958], [6.537, 5.134, 20.306], [7.649, 3.384, 20.016], [5.21, -0.008, 17.706], [10.37, 10.382, 19.818], [0.834, 4.265, 12.152], [7.98, 1.635, 21.83], [1.107, 8.606, 18.182], [5.171, 1.631, 21.782], [10.369, 3.377, 19.814], [3.873, 10.381, 21.405], [9.67, 5.487, 13.857], [2.401, 10.38, 20.013], [7.651, 10.386, 20.016], [5.832, 0.032, 14.068], [1.286, 1.631, 20.295], [3.567, 10.024, 16.667], [1.287, 8.631, 20.297], [2.729, 8.632, 21.827], [2.728, 1.634, 21.821], [9.125, 3.381, 21.403], [1.287, 5.13, 20.296], [8.038, 4.913, 15.342], [7.678, 0.797, 14.121], [6.325, 6.443, 15.813], [6.538, 8.635, 20.304], [4.403, 5.183, 13.945], [10.233, 6.989, 17.682], [0.993, 10.344, 16.011], [5.121, 10.384, 19.822], [5.554, 6.723, 14.008], [2.227, 5.425, 16.509], [9.124, 10.384, 21.404], [7.982, 5.132, 21.832], [2.389, 1.218, 16.776], [10.423, 1.632, 21.774], [5.172, 5.133, 21.78], [2.4, 6.881, 20.014], [6.535, 1.634, 20.305], [6.07, 5.139, 18.226], [3.729, 3.961, 16.438], [3.874, 6.88, 21.406], [3.871, 3.381, 21.405], [10.281, 10.156, 17.743], [10.368, 6.88, 19.814], [5.171, 8.631, 21.777], [4.017, 1.725, 17.839], [2.728, 5.131, 21.826], [6.279, 0.058, 16.046], [8.84, 3.102, 15.017], [9.127, 6.882, 21.405], [7.981, 8.638, 21.831], [1.09, 1.398, 18.178], [5.28, 3.343, 17.688], [6.523, 1.69, 18.042], [5.12, 6.882, 19.821], [10.423, 5.129, 21.771], [5.12, 3.382, 19.822], [2.4, 3.383, 20.009], [10.423, 8.627, 21.773], [6.052, 8.661, 18.137], [9.174, 0.92, 16.644], [0.956, 6.905, 15.989], [2.072, 2.218, 15.099], [5.42, 6.885, 17.574], [4.839, 1.746, 14.328], [7.649, 6.885, 20.021], [7.587, 1.737, 15.965], [3.653, 3.317, 14.394], [6.572, 3.571, 16.113], [8.973, 5.671, 16.816], [1.218, 5.304, 18.121], [9.101, 8.582, 17.493], [7.278, 5.894, 13.456], [2.362, 8.597, 15.253], [3.158, 2.899, 12.377], [4.85, 8.613, 14.373], [2.455, 4.179, 11.744], [10.311, 1.014, 14.239], [3.618, 6.837, 16.761], [8.577, 5.61, 12.692], [4.426, 7.703, 11.722]]}, "run_times": ["melt and quench of 2 cells with the learned potential PET-MAD, 64 runs (153 atoms): 1,815 to 4,744 s each on 4 vCPUs (AMD EPYC, Intel Xeon).", "r²SCAN relaxation, 127 runs (153 atoms): 96 to 649 s each on 16 vCPUs (AMD EPYC, Intel Xeon).", "HSE06 single point, 4 runs (153 atoms): 370 to 755 s each on 16 vCPUs (AMD EPYC, Intel Xeon)."]}